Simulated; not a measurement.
{"material": "amorphous SiO₂/largely crystalline HfO₂ with an oxide layer of 50% Po and 50% Zr", "family": "dipole layers between amorphous silica and largely crystalline hafnia", "design": {"dopant": "Zr", "codopant": "Po", "share": 50}, "added_cations_1e14_per_cm2": {"Po": 3.63, "Zr": 3.63}, "method": "Learned potentials made this structure. NEP89 quenched the two films, and PET-MAD relaxed them, and then, with every mass set to 25 u, melted the middle of the stack at 5000 K, held it at 3200 K for 4.5 ps, cooled it to 1400 K in 9 ps and then to 100 K, and relaxed it. r²SCAN at 500 eV (PAW, Γ point, dipole correction) then relaxed it for up to 12 steps, towards 0.12 eV/Å. Atoms tagged 0 stayed where the potentials put them, and those tagged 2 moved as one body. The undoped stacks' and crystalline oxides' values were calculated beforehand in the DFT code, with the same PAW files. A threshold shift is the vacuum step of a blank, which is the same stack with a layer of HfO₂, less this stack's.", "check_against_measurements": "This method missed its check: for six elements, differences between mean shifts were 0.32 V off, where 0.25 was allowed and predicting no change gives 0.44. That supports a large change's direction, and not its size. The other quantities are unchecked. No measured shift was compared for Po. No measured shift was compared for Zr.", "limits": "There is no silicon channel, gate metal or fixed charge, and the layer was put at the interface by hand. The potentials have no explicit long-range electrostatics. PET-MAD's energies favour large dipoles more than r²SCAN's do, so it probably exaggerates differences between layers. The slab's free faces can set its gap. The melt's height is fixed by an assumed volume for each oxide, which the added thickness mostly repeats.", "note": "This is one small glass. Its step scatters from glass to glass by 0.6 to 1.2 V, depending on the layer, so only the mean of many is a prediction. A state's shares are as the DFT code divides it among the atoms, and another division would give other shares.", "zero_of_the_shifts": "The blank only adds HfO₂ to HfO₂, which should shift nothing, yet its vacuum step lies 0.26 ± 0.05 V from that of the stack with no layer, for an unknown cause. So the zero of these shifts is unsure by about that much, and those from the blank were mostly more negative than the measured ones.", "threshold_shift_of_all_cells_V": {"mean": -0.656, "standard_error": 0.065, "cells": 125, "mean_from_the_stack_with_no_layer": -0.385}, "r2SCAN": {"vacuum_step_hafnia_less_silica_eV": -0.831, "slab_gap_eV": 3.124, "highest_filled_state_shares": {"O": 0.94, "Si": 0.0, "Hf": 0.03, "Zr": 0.01, "Po": 0.02}, "lowest_empty_state_shares": {"O": 0.44, "Si": 0.01, "Hf": 0.01, "Zr": 0.07, "Po": 0.47}, "threshold_shift_V": -0.223, "largest_force_left_eV_per_angstrom": 0.119, "dopants": {"Po": {"effective_coordination_number": 3.73, "oxygen_bond_angstrom": 2.103, "share_of_its_oxygens_on_Si": 0.14, "share_of_its_oxygens_on_Hf": 0.5}, "Zr": {"effective_coordination_number": 5.55, "oxygen_bond_angstrom": 2.102, "share_of_its_oxygens_on_Si": 0.24, "share_of_its_oxygens_on_Hf": 0.57}}, "Si_O_Si_bridges": 44, "oxygens_on_one_Si": 8, "O_O_bonds": 0}, "structure_from_the_learned_potentials": {"cell_angstrom": [10.5, 10.5, 29.0], "elements": "O Si O O O Si Si Si Si O O Si O O Si O O Si O O O Si O O O O O Si Si Si O O O O O Si O Si O Si O O O Si Si O O O Si Si O O Si O Si O O O O O O Si O O Si O O O O O O Si Hf O O Hf O Hf O Hf O O Hf O Hf O O O O O Hf Hf Hf O O Hf O O O Hf O Hf O Hf O O O O Hf Hf Hf Hf O Hf O O O Hf O O O O O Hf O Hf O O O O Hf O O O O Hf O O O O O Hf O O O O O Zr O O O Zr Po Po Po O Po Zr O O O O O O O O O Zr", "tags": "000101101000011110101101111000110100010111000001100111101000011001010111222211211122221111112221221122221111221112222112212122111112211121222211111111111111111111111111", "positions_angstrom": [[9.705, 2.914, 5.096], [5.353, 4.503, 6.507], [2.316, 9.972, 5.621], [6.298, 3.762, 10.319], [0.91, 6.389, 7.436], [8.604, 5.544, 12.736], [8.18, 2.771, 13.525], [0.956, 6.766, 5.837], [2.391, 7.302, 11.377], [6.154, 0.969, 7.702], [7.594, 1.298, 5.534], [10.492, 2.656, 8.246], [0.578, 3.699, 7.151], [7.621, 9.141, 9.724], [4.927, 3.521, 9.455], [1.671, 7.266, 9.896], [2.282, 10.15, 9.951], [9.18, 1.547, 5.872], [4.963, 10.234, 10.056], [6.654, 5.392, 6.127], [1.192, 3.919, 11.521], [3.589, 9.948, 10.881], [1.204, 1.643, 8.624], [8.985, 9.29, 12.142], [7.877, 6.991, 12.911], [4.311, 2.066, 14.488], [9.314, 2.654, 12.362], [7.882, 5.614, 7.133], [3.874, 9.891, 6.157], [2.011, 6.292, 8.622], [10.066, 5.553, 13.418], [6.834, 6.444, 9.969], [5.508, 2.968, 5.99], [3.098, 5.843, 11.428], [10.183, 0.298, 5.523], [0.75, 9.684, 6.086], [4.953, 0.424, 5.454], [7.843, 7.554, 9.339], [9.308, 1.839, 7.471], [2.481, 4.512, 10.757], [10.149, 10.222, 9.943], [3.832, 3.645, 10.687], [0.666, 5.363, 5.014], [6.073, 1.426, 6.137], [3.725, 6.947, 6.32], [9.153, 5.271, 6.288], [5.13, 4.514, 8.128], [2.095, 4.787, 9.196], [0.059, 2.744, 11.318], [10.303, 4.247, 5.829], [4.221, 5.457, 5.862], [9.992, 3.006, 9.781], [0.998, 0.067, 9.069], [9.339, 7.576, 10.06], [7.405, 4.899, 9.968], [3.804, 10.355, 7.721], [0.904, 1.379, 11.61], [2.442, 7.147, 5.384], [4.506, 8.368, 6.082], [0.769, 9.697, 7.719], [0.193, 8.203, 5.62], [8.178, 8.538, 13.401], [3.838, 9.592, 14.482], [7.91, 7.113, 7.783], [4.909, 0.551, 8.671], [3.572, 8.417, 11.364], [7.689, 4.542, 8.354], [4.453, 2.063, 9.008], [3.37, 6.848, 7.916], [7.666, 4.382, 13.5], [8.523, 5.0, 11.158], [9.106, 9.148, 10.532], [0.876, 6.602, 23.547], [0.867, 2.599, 21.979], [0.875, 5.125, 22.163], [4.373, 1.348, 23.56], [8.757, 6.09, 19.59], [6.266, 10.466, 18.22], [2.625, 5.451, 23.98], [4.235, 2.911, 19.894], [2.62, 3.448, 16.257], [6.158, 6.859, 19.202], [6.123, 4.011, 22.453], [6.125, 0.199, 23.986], [0.872, 1.344, 23.559], [7.871, 10.378, 22.165], [5.422, 7.76, 16.234], [2.553, 3.974, 20.35], [5.506, 4.129, 15.495], [2.832, 0.947, 16.838], [2.335, 5.157, 17.482], [0.977, 2.724, 19.852], [7.874, 6.6, 23.55], [4.37, 7.848, 21.972], [0.873, 10.38, 22.158], [7.795, 2.954, 19.56], [2.622, 2.641, 23.934], [7.869, 2.601, 21.974], [9.769, 7.714, 17.969], [2.693, 0.139, 18.752], [6.126, 7.891, 23.927], [7.873, 1.349, 23.558], [4.374, 10.376, 22.171], [2.623, 4.009, 22.458], [9.637, 3.443, 20.34], [1.098, 6.135, 18.91], [1.478, 1.815, 14.423], [4.023, 4.012, 18.164], [6.123, 9.262, 22.455], [9.622, 9.265, 22.444], [1.117, 1.976, 16.552], [9.749, 5.516, 17.97], [1.305, 8.176, 15.256], [4.374, 6.595, 23.555], [2.617, 7.894, 23.925], [9.616, 2.645, 23.936], [7.869, 7.85, 21.965], [0.776, 8.004, 19.549], [0.868, 1.23, 18.511], [9.624, 5.456, 23.977], [4.373, 5.124, 22.164], [5.802, 0.575, 16.24], [9.624, 7.896, 23.915], [4.505, 7.995, 19.83], [4.37, 2.597, 21.974], [2.622, 9.262, 22.45], [7.553, 9.052, 17.973], [9.081, 8.552, 14.736], [6.078, 3.732, 20.311], [4.422, 9.416, 18.404], [8.013, 7.942, 19.598], [9.625, 0.201, 23.975], [6.124, 5.449, 23.978], [6.404, 2.925, 17.547], [10.467, 0.335, 16.156], [7.595, 3.794, 16.241], [2.619, 0.199, 23.978], [6.178, 9.122, 20.304], [7.873, 5.128, 22.162], [0.876, 7.85, 21.961], [6.12, 2.642, 23.929], [9.622, 4.013, 22.459], [4.58, 1.404, 18.606], [2.612, 8.948, 20.261], [3.046, 6.36, 15.855], [0.866, 3.736, 18.042], [2.776, 4.715, 13.848], [4.428, 2.474, 16.694], [2.67, 1.459, 20.238], [1.422, 9.118, 18.001], [8.8, 3.632, 17.861], [5.582, 0.298, 14.274], [4.594, 3.905, 13.62], [5.618, 6.098, 17.365], [1.64, 0.284, 13.23], [3.527, 0.453, 12.188], [3.341, 8.441, 16.141], [10.231, 8.936, 16.34], [9.653, 8.949, 20.321], [7.873, 5.725, 16.738], [7.469, 1.09, 19.324], [8.772, 2.693, 15.044], [3.707, 6.685, 18.421], [1.517, 7.437, 12.703], [6.865, 1.828, 13.437], [6.811, 9.379, 13.658], [0.544, 5.612, 16.242], [1.284, 6.159, 14.36]]}, "structure_after_r2SCAN": {"cell_angstrom": [10.5, 10.5, 29.0], "elements": "O Si O O O Si Si Si Si O O Si O O Si O O Si O O O Si O O O O O Si Si Si O O O O O Si O Si O Si O O O Si Si O O O Si Si O O Si O Si O O O O O O Si O O Si O O O O O O Si Hf O O Hf O Hf O Hf O O Hf O Hf O O O O O Hf Hf Hf O O Hf O O O Hf O Hf O Hf O O O O Hf Hf Hf Hf O Hf O O O Hf O O O O O Hf O Hf O O O O Hf O O O O Hf O O O O O Hf O O O O O Zr O O O Zr Po Po Po O Po Zr O O O O O O O O O Zr", "tags": "000101101000011110101101111000110100010111000001100111101000011001010111222211211122221111112221221122221111221112222112212122111112211121222211111111111111111111111111", "positions_angstrom": [[9.705, 2.914, 5.096], [5.353, 4.503, 6.507], [2.316, 9.972, 5.621], [6.249, 3.78, 10.321], [0.91, 6.389, 7.436], [8.479, 5.71, 12.663], [8.358, 2.9, 13.564], [0.956, 6.766, 5.837], [2.401, 7.393, 11.276], [6.154, 0.969, 7.702], [7.594, 1.298, 5.534], [10.492, 2.656, 8.246], [0.578, 3.699, 7.151], [7.557, 9.179, 9.591], [4.893, 3.521, 9.443], [1.643, 7.315, 9.829], [2.268, 10.134, 9.938], [9.18, 1.547, 5.872], [4.988, 10.254, 10.052], [6.654, 5.392, 6.127], [1.18, 3.992, 11.49], [3.594, 10.0, 10.855], [1.204, 1.643, 8.624], [8.757, 9.426, 12.041], [7.642, 7.107, 12.8], [4.292, 2.508, 14.124], [9.36, 2.772, 12.322], [7.882, 5.614, 7.133], [3.874, 9.891, 6.157], [2.011, 6.292, 8.622], [9.949, 5.809, 13.263], [6.73, 6.469, 9.906], [5.508, 2.968, 5.99], [3.114, 5.925, 11.293], [10.183, 0.298, 5.523], [0.75, 9.684, 6.086], [4.953, 0.424, 5.454], [7.775, 7.576, 9.316], [9.308, 1.839, 7.471], [2.452, 4.56, 10.713], [10.104, 10.232, 9.899], [3.796, 3.675, 10.674], [0.666, 5.363, 5.014], [6.073, 1.426, 6.137], [3.725, 6.947, 6.32], [9.153, 5.271, 6.288], [5.13, 4.514, 8.128], [2.075, 4.782, 9.154], [0.09, 2.792, 11.263], [10.303, 4.247, 5.829], [4.221, 5.457, 5.862], [9.983, 3.074, 9.745], [0.98, 0.071, 9.071], [9.233, 7.611, 10.106], [7.328, 4.931, 9.934], [3.804, 10.355, 7.721], [0.883, 1.406, 11.477], [2.442, 7.147, 5.384], [4.506, 8.368, 6.082], [0.769, 9.697, 7.719], [0.193, 8.203, 5.62], [7.867, 8.697, 13.242], [3.54, 10.031, 14.358], [7.91, 7.113, 7.783], [4.909, 0.551, 8.671], [3.621, 8.46, 11.319], [7.689, 4.542, 8.354], [4.429, 2.062, 9.01], [3.37, 6.848, 7.916], [7.682, 4.487, 13.537], [8.408, 5.064, 11.139], [9.001, 9.214, 10.464], [0.59, 7.132, 23.131], [0.581, 3.13, 21.563], [0.589, 5.655, 21.747], [4.088, 1.878, 23.143], [8.346, 6.522, 19.243], [6.02, 10.908, 17.957], [2.339, 5.982, 23.563], [3.951, 3.364, 19.502], [2.283, 3.841, 15.993], [5.874, 7.402, 18.766], [5.837, 4.542, 22.037], [5.839, 0.73, 23.57], [0.586, 1.875, 23.143], [7.585, 10.909, 21.749], [5.141, 8.115, 15.845], [2.264, 4.455, 19.888], [5.268, 4.684, 15.192], [2.561, 1.365, 16.448], [2.091, 5.556, 17.312], [0.678, 3.157, 19.454], [7.588, 7.131, 23.134], [4.084, 8.379, 21.556], [0.588, 10.91, 21.742], [7.52, 3.433, 19.258], [2.336, 3.172, 23.518], [7.583, 3.132, 21.558], [9.492, 8.106, 17.713], [2.386, 0.612, 18.334], [5.84, 8.421, 23.511], [7.587, 1.88, 23.142], [4.088, 10.906, 21.754], [2.338, 4.54, 22.042], [9.375, 3.998, 19.938], [0.784, 6.558, 18.73], [1.472, 2.172, 14.074], [3.835, 4.435, 17.765], [5.837, 9.793, 22.039], [9.337, 9.796, 22.028], [0.745, 2.408, 16.069], [9.526, 5.912, 17.776], [1.079, 8.497, 14.966], [4.088, 7.126, 23.138], [2.331, 8.424, 23.508], [9.33, 3.176, 23.519], [7.583, 8.381, 21.548], [0.521, 8.468, 19.246], [0.551, 1.683, 18.05], [9.339, 5.986, 23.561], [4.087, 5.655, 21.748], [5.483, 0.875, 15.956], [9.338, 8.427, 23.498], [4.21, 8.445, 19.431], [4.084, 3.128, 21.558], [2.336, 9.792, 22.034], [7.342, 9.561, 17.574], [8.722, 8.752, 14.597], [5.78, 4.23, 19.884], [4.102, 9.823, 17.946], [7.752, 8.414, 19.199], [9.339, 0.732, 23.559], [5.838, 5.98, 23.562], [6.15, 3.23, 17.044], [10.42, 0.59, 15.57], [7.404, 4.149, 15.88], [2.333, 0.73, 23.562], [5.87, 9.687, 19.853], [7.587, 5.659, 21.746], [0.59, 8.381, 21.545], [5.834, 3.172, 23.512], [9.336, 4.544, 22.042], [4.311, 1.827, 18.261], [2.335, 9.476, 19.878], [2.812, 6.646, 15.672], [0.521, 4.222, 17.734], [2.61, 5.038, 13.647], [4.118, 2.841, 16.324], [2.358, 1.934, 19.823], [1.164, 9.518, 17.622], [8.479, 4.102, 17.551], [5.418, 0.601, 14.028], [4.439, 4.396, 13.362], [5.417, 6.463, 16.97], [1.649, 0.448, 13.202], [3.53, 0.572, 12.087], [3.114, 8.769, 15.979], [10.021, 9.245, 16.028], [9.386, 9.456, 19.922], [7.45, 6.111, 16.377], [7.24, 1.578, 18.994], [9.072, 3.043, 15.046], [3.33, 7.134, 18.178], [1.469, 7.624, 12.531], [7.065, 1.947, 13.636], [6.48, 9.535, 13.386], [0.252, 6.098, 16.052], [1.135, 6.458, 14.22]]}, "run_times": ["melt and quench of 2 cells with the learned potential PET-MAD, 64 runs (168 atoms): 2,238 to 5,325 s each on 4 vCPUs (AMD EPYC, Intel Xeon).", "r²SCAN relaxation, 127 runs (168 atoms): 553 to 5,381 s each on 16 vCPUs (AMD EPYC, Intel Xeon).", "HSE06 single point, 4 runs (168 atoms): 785 to 1,457 s each on 16 vCPUs (AMD EPYC, Intel Xeon)."]}